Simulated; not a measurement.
{"formula": "LaScO2S", "space_group": "P4mm", "property": "Bader charges", "method": {"name": "r²SCAN, with Bader's analysis of the density", "program": "our DFT code", "known_error": "In our tests on over 100 crystals, our DFT code's and VASP's mean charges of an element differed by 0.01 e in the median, and by about 0.3 e at most, in perchlorates, where our DFT code's match a calculation with all the electrons."}, "notes": ["A Bader charge is not an oxidation state: in a salt it's usually smaller, and in an alloy it also counts how the atoms share the space.", "Our own script averages the atoms' charges, and gives any maximum of the density on a bond between two like atoms of a non-metal or metalloid to those atoms.", "The remaining notes are on the crystal's structure and ground state.", "The gap in r²SCAN is typically 20 to 30% too narrow, by our tests."], "values": {"mean_charges_e": {"La": 2.06, "Sc": 2.04, "O": -1.37, "S": -1.37}, "mean_basin_volumes_Å3": {"La": 19.4, "Sc": 9.6, "O": 15.0, "S": 32.7}}, "structure": {"cell": {"a": 3.963, "c": 5.85}, "sites": [["La", "1a", 0, 0, 0], ["Sc", "1b", 0.5, 0.5, 0.35], ["O", "2c", 0.5, 0, 0.2405], ["S", "1b", 0.5, 0.5, 0.7776]], "relaxed_in": "r²SCAN", "starting_structure": "a calculated one from the Alexandria database"}, "ground_state": {"method": "r²SCAN", "program": "our DFT code", "energy_above_hull_meV_per_atom": 29, "magnetic_order": "none"}, "run_times": {"this_property": ["Our DFT code, r²SCAN single point with Bader charges (5 atoms, 392 k-points): 7 s on 4 vCPUs (AMD EPYC)."]}}